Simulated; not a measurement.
{"formula": "KCoTiS3", "space_group": "P2_1/m", "property": "Bader charges", "method": {"name": "r²SCAN, with Bader's analysis of the density", "program": "our DFT code", "known_error": "In our tests on over 100 crystals, our DFT code's and VASP's mean charges of an element differed by 0.01 e in the median, and by about 0.3 e at most, in perchlorates, where our DFT code's match a calculation with all the electrons."}, "notes": ["Sites are numbered by element in the order of the structure's list, and are given only where an element's atoms differ by 0.05 e or more.", "A Bader charge is not an oxidation state: in a salt it's usually smaller, and in an alloy it also counts how the atoms share the space.", "Our own script averages the atoms' charges, and gives any maximum of the density on a bond between two like atoms of a non-metal or metalloid to those atoms.", "The remaining notes are on the crystal's structure and ground state.", "r²SCAN's large moments can open a gap in a chalcogenide or pnictide of Fe, Co or Ni that is really a metal, as FeSe is, though a real gap may also be over twice as wide.", "r²SCAN can choose the wrong magnetic order, or give one to a crystal that really has none."], "values": {"mean_charges_e": {"K": 0.83, "Co": 0.6, "Ti": 1.81, "S": -1.08}, "charges_of_unlike_sites_e": {"S1": -1.1, "S2": -1.12, "S3": -1.02}, "mean_basin_volumes_Å3": {"K": 20.6, "Co": 11.8, "Ti": 9.1, "S": 26.9}}, "structure": {"cell": {"a": 8.294, "b": 3.568, "c": 9.106, "beta": 113.16}, "sites": [["K", "2e", 0.2325, 0.25, 0.2504], ["Co", "2e", 0.0788, 0.25, 0.61], ["Ti", "2e", 0.6876, 0.25, 0.16], ["S", "2e", 0.1213, 0.25, 0.867], ["S", "2e", 0.528, 0.25, 0.8606], ["S", "2e", 0.7802, 0.25, 0.4473]], "relaxed_in": "r²SCAN", "starting_structure": "a calculated one from the Alexandria database"}, "ground_state": {"method": "r²SCAN", "program": "our DFT code", "energy_above_hull_meV_per_atom": 0, "magnetic_order": "antiferromagnetic"}, "notes_on_the_results": {"notes": ["The remaining notes are on the crystal's structure and ground state.", "Against the structure on which the magnetic orders were first compared, the lowest one's relaxation shifts atoms by up to 0.09 Å."]}, "run_times": {"this_property": ["Our DFT code, r²SCAN single point with Bader charges (12 atoms, 168 k-points, spin-polarised): 50 s on 16 vCPUs (Intel Xeon)."]}}